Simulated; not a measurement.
{"title": "A matched pair for the selective deposition of Mo: MoF₆, with hexyne as the inhibitor, on TiN(100) and on Al₂O₃", "precursor": "MoF₆ [molybdenum hexafluoride]", "inhibitor": "hexyne [3-hexyne]", "co-reactant": "H₂ [hydrogen]", "series": ["Selective deposition: each precursor, after hexyne [3-hexyne], on two surfaces. The first is bare TiN(100), and the second is amorphous Al₂O₃ with 7.2 OH per nm²", "Selective deposition: MoF₆ [molybdenum hexafluoride], after each inhibitor, on two surfaces. The first is bare TiN(100), and the second is amorphous Al₂O₃ with 7.2 OH per nm²"], "method": "Plane-wave PAW DFT, on periodic slabs. Learned potentials quenched any glass and proposed the poses and paths, and r²SCAN+rVV10 refined the lowest, so it gives the structures, bond lengths and charges. The other functionals' energies are single points on those structures, with hybrids only where the slab has a gap. A lower pose or path may exist, and only a few sorts of first reaction were searched. On a layer those were up to three sorts at what is left of the surface, and one attack on the inhibitor.", "known_errors": "Such calculations failed our test of whether they predict a measured selectivity. A kinetic rule, which we fixed beforehand, turned their energies into a call of growth on one surface, on the other, or with no selectivity. It was right for 22 of 50 published cases (44%), where always saying “no selectivity” is right for 25. Of the 25 selective cases it got 6 and had 3 backwards, and it called 9 of the other 25 selective. Where all the functionals agreed it was right for 19 of 38. On 24 further cases it got 11, as does that same guess. This tests the slabs, the energies and that rule together, and says nothing of any one energy's accuracy. The simpler comparisons of rates that are given here weren't tested themselves, and neither they nor the methods' agreement should be read as a forecast of whether or where a film grows. Each surface is one small, ideal patch, which is taken to stay as it is. A rate is that of the most reactive site that was found, however scarce, so a face with few such sites can seem as reactive as one with many. Steps, grain boundaries, dirt, later reactions, the precursor's decomposition in the gas and the growth of nuclei are left out, so a ratio of first steps' rates isn't a film's selectivity. This method's transition states missed our check against measurements: r²SCAN+rVV10 put 18 of 19, mostly of small molecules on silicon and metals, lower against the gas than experiments do, and was off by 0.38 eV on average (76% of their mean size, or 3.7 decades in a rate at 250 °C), and rev-vdW-DF2 by 0.30 eV (59%). A second check judged r²SCAN+rVV10's mean errors by pass marks that we fixed beforehand. Its measurements are mostly of small molecules, and its desorptions mostly of weakly bound ones, near 200 K. The 55 free-energy barriers to desorption from metals were 22% off, mostly too high, which passes, but is no better than guessing one value for all (rev-vdW-DF2 was 30% off, mostly too low, and misses). Without Au and Ag r²SCAN+rVV10's error is 32%, which would miss. The 31 on bare oxides and graphite were 18% off, which passes (rev-vdW-DF2 was 29% off, and misses). The 20 prefactors of desorption were 1.5 decades off, mostly too high, which only just passes, but is no better than guessing one value for all. The 16 free-energy barriers to a first reaction on metals were 26% off, mostly too low, which misses (rev-vdW-DF2 was 26% off, mostly too low, and misses). The 14 free-energy barriers to a layer's decomposition on metals were 51% off, mostly too high, which misses, and is no better than guessing one value for all (rev-vdW-DF2 was 50% off, and misses). The worst was four times too high, in a perfect layer that left its fragments no free site, and 3 more layers gave no value. The 10 chances that a precursor reacts at a collision were 4.2 decades off, too high in 8, which misses, and is no better than guessing one value for all (rev-vdW-DF2 was 4.0 decades off, too high in 8, and misses). About half of those references are our estimates from the dose that saturates a face, whereas the calculation is for its best site. The 12 chances that H₂ or CH₄ reacts at a collision with a metal were 1.6 decades off, too high in 12, which passes (rev-vdW-DF2 was 1.0 decades off, too high in 10, and passes). The 43 full layers' densities were 27% off, which misses. On metals the outcome was right for 42 of 43 molecules that react on heating, and 18 of 27 that leave whole, which misses. Another 5 of its slowest cases hadn't ended. No rate was checked for a precursor of Mo, Ru or Hf, on a native oxide, or for any precursor on a layer. The Al₂O₃ slab isn't in its lowest form. The values here count from the slab as it was prepared, unless they say otherwise.", "definitions": "Energies are electronic ones, in eV, with no zero-point term. A binding energy, a top and a reaction energy count from the surface and the molecule apart, and are negative where they lie lower. A reaction's top is its highest saddle, or what stands in for one, and its products may lie higher still. Its barrier is that top above the whole molecule's bound state, as it's given. No barrier was searched between that state and the gas or a path's start, so the desorption barrier is taken as the binding's size. A reaction's values are those of the site where its path was followed, and its product may lie lower at another. A table of the fastest reaction's rates takes each method's own fastest at each temperature. But on a layer each reaction's way in from the gas was followed too, and gives the top where it's the harder step. A layer's loss counts from the intact layer, with any co-reactant apart. It's that of one of the better-held molecules, so a weaker one may go sooner, and the last ones later. A method that has no value for it is given r²SCAN+rVV10's in the fates. Those and the uptakes are a freshly dosed layer's, before any co-reactant. A star marks what is bound to the surface, and ·H a molecule or ligand that has taken up a hydrogen.", "rates": {"about": "Rates are by transition-state theory, from each named method's energies on r²SCAN+rVV10's structures, with a value for each temperature. The spread is the range of the methods' logarithms. rev-vdW-DF2 and optB88-vdW are close kin, so their agreement shows little. Gases are ideal, with their translation, rigid rotation, symmetry number and spin. Calculated vibrations are r²SCAN+rVV10's harmonic ones, of the whole molecule and of the surface's light atoms that it engages. A small imaginary one counts as real, and any under 50 cm⁻¹ is raised to that. Vibrations from the clean face are r²SCAN+rVV10's harmonic ones for the same sort of state without the inhibitor, so they leave out any entropy that crowding takes. Estimated vibrations come from a rule of ours, which turns a gas's rigid motions into soft vibrations and is fitted to calculated ones, so their prefactors are only typical ones. On 919 calculated states, most of them outside that fit, it misses the free energy's thermal part by 12% on average (about 13-fold in a rate at 280 °C), and by far more with bulky ligands, so it's shifted to match a like calculated state where there is one. Every site is taken to cover 0.2 nm², to match the calculated one, to ignore its neighbours and to trap each molecule that strikes it while it's empty. Desorption follows from that by detailed balance. “At once” marks a constant over kT/h, about 10¹³ s⁻¹, where this theory fails and no spread is given. A reaction's rate is how fast an unreacted site is converted for good, if that were its only reaction. A product can fall back until its by-product leaves, or until a further step uses it up, which is assumed to take a second. Only the time that a site spends unreacted is counted, so a rate can exceed that step's. A layer's group that leaves as a molecule counts as lost only once it's in the gas. An H atom that splits off an arriving molecule on a metal is assumed not to return. The rate includes the wait for a molecule, so it can't exceed the collisions, and methods that all reach that limit may still differ on the barrier. Tunnelling, other conformers and a weakly bound molecule's free gliding are left out, so the spread isn't the whole error. These are single steps on an ideal face, and not rates of growth.", "celsius": [250, 400, 550], "pressures_Pa": {"inhibitor": 100, "co-reactant": 100}}, "surfaces": {"TiN(100)": {"is": "bare TiN(100)", "work_function_eV": {"r²SCAN+rVV10": 2.79}}, "Al₂O₃": {"is": "amorphous Al₂O₃ with 7.2 OH per nm²", "note": "This is one patch of 1.1 nm² of one glass, whose sites differ from each other and from other patches'.", "slab's_band_edges_from_the_vacuum_eV": {"r²SCAN+rVV10": {"highest_filled": -6.72, "lowest_empty": -2.14}, "HSE06-D3(BJ)": {"highest_filled": -7.6, "lowest_empty": -1.92}}}}, "precursor_on_the_clean_surfaces": {"TiN(100)": {"cell": "1.16 nm², 104 atoms before the gas, 3×3 k-points and 570 eV", "whole_molecule": {"shortest_distances_Å": {"its F to the face's Ti": 1.97, "its Mo to the face's N": 2.38}, "its_most_stretched_bond": "Mo–F, by 14%", "bader_charge_of_the_bound_molecule_e": -1.62, "binding_energy_eV": {"r²SCAN+rVV10": -5.4, "rev-vdW-DF2": -4.06, "optB88-vdW": -4.42, "spread": "1.34 eV (25%)"}, "vibrations": "calculated", "desorption": {"log10_prefactor_per_second_at_400_C": 17.2, "log10_rate_constant_per_second": {"r²SCAN+rVV10": [-33.7, -22.3, -15.2], "rev-vdW-DF2": [-20.8, -12.3, -7.0], "optB88-vdW": [-24.2, -15.0, -9.1], "spread": [12.9, 8.2]}}}, "fastest_reaction_by_r²SCAN+rVV10_at_400_C": {"equation": "MoF₆ → MoF₅* + F*", "sort": "scission of its Mo–F bond", "lengths_at_its_top_Å": {"Mo–F, parting": 2.56}, "bader_charge_of_the_gas's_atoms_at_its_end_e": -2.02, "top_eV": {"rev-vdW-DF2": -3.62, "optB88-vdW": -3.96}, "reaction_energy_eV": {"r²SCAN+rVV10": -7.09, "rev-vdW-DF2": -5.76, "optB88-vdW": -6.13, "spread": "1.33 eV (19%)"}, "vibrations": "calculated", "log10_prefactor_per_second_at_400_C": 12.6}}}, "inhibitor_on_the_clean_surfaces": {"TiN(100)": {"cell": "1.16 nm², 104 atoms before the gas, 3×3 k-points and 510 eV", "whole_molecule": {"shortest_distances_Å": {"its C to the face's Ti": 2.04}, "its_most_stretched_bond": "C–C, by 9%", "bader_charge_of_the_bound_molecule_e": -0.81, "binding_energy_eV": {"r²SCAN+rVV10": -1.14, "rev-vdW-DF2": -0.75, "optB88-vdW": -0.95, "spread": "0.39 eV (34%)"}, "vibrations": "calculated", "desorption": {"log10_prefactor_per_second_at_400_C": 17.6, "log10_rate_constant_per_second": {"r²SCAN+rVV10": [7.4, 9.7, 11.1], "rev-vdW-DF2": [11.1, 12.6, "at once"], "optB88-vdW": [9.1, 11.1, 12.2], "spread": [2.9, null]}}}, "fastest_reaction_by_r²SCAN+rVV10_at_400_C": {"equation": "hexyne → C₆H₉* + H*, by C–H scission, on the face's metal atoms", "doubts": ["Some of these results are doubtful; see the notes after them."], "sort": "scission of one of its C–H bonds on the face's metal atoms", "lengths_at_its_top_Å": {"C–H, parting": 1.64}, "bader_charge_of_the_gas's_atoms_at_its_end_e": -1.1, "barrier_eV": {"r²SCAN+rVV10": 1.34, "rev-vdW-DF2": 1.21, "optB88-vdW": 1.23, "spread": "0.13 eV (10%)"}, "top_eV": {"r²SCAN+rVV10": 0.21, "rev-vdW-DF2": 0.46, "optB88-vdW": 0.28, "spread": "0.25 eV (119%)"}, "reaction_energy_eV": {"rev-vdW-DF2": -0.46, "optB88-vdW": -0.69}, "vibrations": "calculated", "log10_prefactor_per_second_at_400_C": 13.7, "notes_on_the_results": {"doubts": ["By r²SCAN+rVV10 at 400 °C its H could return within a second, so its rate holds only if that H is carried off.", "Its reaction energy is that of a lower form of the product, to which no way was calculated."]}}, "log10_rate_of_the_fastest_reaction_per_site_per_second": {"r²SCAN+rVV10": [0.0, 0.3, 0.5], "rev-vdW-DF2": [-2.4, -1.6, -1.1], "optB88-vdW": [-0.6, -0.3, 0.0], "spread": [2.4, 1.9, 1.6]}, "other_reactions": [{"equation": "hexyne → C₆H₁₀*, with new covalent bonds", "r²SCAN+rVV10": {"top_eV": -0.08, "reaction_energy_eV": -0.85}, "notes_on_the_results": {"doubts": ["At 400 °C its product mostly falls back."]}}, {"equation": "hexyne → C₆H₉* + H*, by C–H scission, with the H going to the face's N", "r²SCAN+rVV10": {"top_eV": 0.12, "reaction_energy_eV": -0.33}, "notes_on_the_results": {"doubts": ["At 400 °C its product mostly falls back."]}}]}}, "inhibitor_layers": {"TiN(100)": {"form": "a layer of C₆H₉ from hexyne, held by C–Ti bonds (hexyne → C₆H₉* + ½ H₂)", "doubts": ["Some of these results are doubtful; see the notes after them."], "molecules_in_the_cell": 5, "molecules_per_nm2": 2.8, "height_Å": 5.1, "bonds_to_the_face": {"C–Ti": {"for_each_molecule": 2.0, "mean_Å": 2.38}}, "share_of_the_face_hidden_from_above": 0.89, "widest_opening_from_above_Å": 1.5, "widest_opening_with_one_missing_Å": 4.6, "energy_of_adding_the_first_eV": {"r²SCAN+rVV10": -0.92, "rev-vdW-DF2": -0.7, "optB88-vdW": -0.86, "spread": "0.22 eV (24%)"}, "notes_on_the_results": {"doubts": ["The program warned of the cell with 1 molecule (density in vacuum).", "The program warned of the cell with 2 molecules (density in vacuum).", "The program warned of the cell with 3 molecules (density in vacuum).", "The program warned of the cell with 4 molecules (density in vacuum).", "The program warned of the cell with 5 molecules (density in vacuum).", "The program warned of the cell with 6 molecules (density in vacuum).", "The program warned of the layer with a hole (density in vacuum)."]}}, "Al₂O₃": {"no_layer": "No layer was built, since by r²SCAN+rVV10 the whole molecule leaves within a second even at 100 °C, and no reaction that was found would leave a lasting product within an hour at 1 kPa and up to 400 °C."}}, "precursor_on_a_full_layer": {"TiN(100)": {"cell": "1.78 nm², with 235 atoms in the slab and its layer, 2×2 k-points and a cutoff of 570 eV", "not_searched": ["No further reaction was searched, since in the learned potential the precursor reacts freely with the face itself."], "whole_molecule": {"shortest_distances_Å": {"its F to the face's Ti": 1.97}, "height_of_its_Mo_above_the_undisturbed_layer's_highest_heavy_atom_Å": -1.7, "bader_charge_of_the_bound_molecule_e": -1.68, "binding_energy_eV": {"r²SCAN+rVV10": -4.06, "rev-vdW-DF2": -2.75, "optB88-vdW": -3.24, "spread": "1.31 eV (32%)"}, "vibrations": "estimated", "desorption": {"log10_prefactor_per_second_at_400_C": 16.8, "log10_rate_constant_per_second": {"r²SCAN+rVV10": [-21.1, -12.6, -7.3], "rev-vdW-DF2": [-8.6, -2.9, 0.7], "optB88-vdW": [-13.2, -6.5, -2.3], "spread": [12.5, 9.7, 8.0]}}}, "fastest_reaction_by_r²SCAN+rVV10_at_400_C": {"equation": "MoF₆ → MoF₅* + F*", "doubts": ["Some of these results are doubtful; see the notes after them."], "sort": "scission of its Mo–F bond", "reaction_energy_eV": {"r²SCAN+rVV10": -3.75, "rev-vdW-DF2": -2.84, "optB88-vdW": -3.24, "spread": "0.91 eV (24%)"}, "vibrations": "from the clean face and estimated", "notes_on_the_results": {"doubts": ["Its energy rises all the way to its products, with no transition state. By r²SCAN+rVV10 at 400 °C its product mostly falls back, so its rate rests on the assumed further step, and would be higher if that is quicker."]}}, "log10_rate_of_the_fastest_reaction_per_site_per_second": {"r²SCAN+rVV10": [-2.9, -2.3, -1.9], "rev-vdW-DF2": [0.8, 0.6, 0.5], "optB88-vdW": [0.1, 0.0, 0.0], "spread": [2.9, 2.4]}}}, "precursor_on_a_layer_with_one_molecule_missing": {"TiN(100)": {"cell": "1.78 nm², with 220 atoms in the slab and its layer, 2×2 k-points and a cutoff of 570 eV", "not_searched": ["No further reaction was searched, since in the learned potential the precursor reacts freely with the face itself."], "whole_molecule": {"shortest_distances_Å": {"its F to the face's Ti": 1.99}, "height_of_its_Mo_above_the_undisturbed_layer's_highest_heavy_atom_Å": -2.6, "bader_charge_of_the_bound_molecule_e": -1.85, "binding_energy_eV": {"r²SCAN+rVV10": -4.96, "rev-vdW-DF2": -4.0, "optB88-vdW": -4.38, "spread": "0.96 eV (19%)"}, "vibrations": "estimated", "desorption": {"log10_prefactor_per_second_at_400_C": 17.8, "log10_rate_constant_per_second": {"r²SCAN+rVV10": [-29.4, -18.8, -12.2], "rev-vdW-DF2": [-20.1, -11.7, -6.3], "optB88-vdW": [-23.8, -14.5, -8.6], "spread": [9.3, 7.1, 5.9]}}}, "fastest_reaction_by_r²SCAN+rVV10_at_400_C": {"equation": "MoF₆ → MoF₅* + F*", "doubts": ["Some of these results are doubtful; see the notes after them."], "sort": "scission of its Mo–F bond", "lengths_at_its_top_Å": {"Mo–F, parting": 2.78}, "barrier_eV": {"r²SCAN+rVV10": 0.45, "rev-vdW-DF2": 0.46}, "top_eV": {"r²SCAN+rVV10": -4.5, "rev-vdW-DF2": -3.54, "optB88-vdW": -3.95, "spread": "0.96 eV (21%)"}, "reaction_energy_eV": {"r²SCAN+rVV10": -6.81, "rev-vdW-DF2": -5.4, "optB88-vdW": -5.86, "spread": "1.41 eV (21%)"}, "vibrations": "from the clean face and estimated", "log10_prefactor_per_second_at_400_C": 13.2, "notes_on_the_results": {"doubts": ["Its saddle wasn't followed down to the reactants and the products."]}}, "log10_rate_of_the_fastest_reaction_per_site_per_second": {"r²SCAN+rVV10": [4.2, 4.1, 4.1], "rev-vdW-DF2": [4.2, 4.1, 4.1], "optB88-vdW": [4.2, 4.1, 4.1], "spread": [0.0, 0.0, 0.0]}}}, "comparison": {"about": "These are calculated steps on ideal slabs, and no forecast of whether or where a film grows, even where the methods agree. A rule that we built on such steps called 22 of 50 published cases of selective deposition rightly (44%), where always saying “no selectivity” gets 25. What follows comes from the same states as the rates above. The precursor's uptake is how often an empty site gains it for at least a second. Where the bound molecule stays that long, every collision is assumed to count, less any that a calculated saddle before that state turns back. Otherwise it's the collisions times the chance of its likeliest reaction that leaves its central atom there. It has a range where a product can fall back or carry that atom off, or where the whole molecule, if it ignored its neighbours, would fill most sites but leaves within a second, as the further step that uses that state up takes a second or no time. Where r²SCAN+rVV10 has a by-product leave within that second, its calculated exit is the further step, and gives no range. By our own criterion the inhibitor stays where a lone molecule takes the layer's form within 100 s at 100 Pa, and then can't return to the gas within a second. A form that loses an H to a metal, or an acidic one to a bare metallic nitride's N or a metal's adsorbed O (whose hop to the metal is assumed), stays instead unless it's over 0.2 eV uphill in free energy, with that H adsorbed or gone as H₂ at 0.1 Pa, and always where we lack the H's energy. The layer is then taken to be complete, unless heat removes one of its molecules, or takes one over the top of a scission on a metal (other than a β hydrogen's), within a second, which may only thin it, and the precursor then has no rate. Nor has it where a form that wouldn't last crosses such a top, or loses one of two fragments other than H, sooner than it returns to the gas. Otherwise, where no form stays the surface is taken to be clean, though a few molecules may still break there, and where only another form does, whose layer wasn't calculated, the precursor has no rate. A layer is full by our own cut-off on what a further molecule gains, and a missing molecule's site is as it was before the inhibitor came. Further bonds, cross-links and reactions of a molecule's leftover ligands are left out, and only a few sorts of loss were searched. A form that has given off a by-product is assumed not to return, though on a hydroxylated oxide it might, by taking a neighbouring OH's proton.", "the_inhibitor's_fate": {"TiN(100)": {"note": "These leave out its decomposition, which has no calculated rate.", "r²SCAN+rVV10": ["stays unless it decomposes", "stays but may not fill its layer", "stays but may not fill its layer"], "rev-vdW-DF2": ["reacts too slowly to stay", "stays but may not fill its layer", "stays only if its by-product can't return"], "optB88-vdW": ["stays unless it decomposes", "stays unless it decomposes", "stays but may not fill its layer"]}, "Al₂O₃": {"r²SCAN+rVV10": ["reacts too slowly to stay", "reacts too slowly to stay", "reacts too slowly to stay"], "rev-vdW-DF2": ["reacts too slowly to stay", "reacts too slowly to stay", "reacts too slowly to stay"], "optB88-vdW": ["reacts too slowly to stay", "reacts too slowly to stay", "reacts too slowly to stay"], "HSE06-D3(BJ)": ["reacts too slowly to stay", "reacts too slowly to stay", "reacts too slowly to stay"], "ωB97M-V": ["reacts too slowly to stay", "reacts too slowly to stay", "reacts too slowly to stay"]}}, "log10_of_the_precursor's_uptake_on_TiN(100)_over_that_on_Al₂O₃": {"without the inhibitor": {"r²SCAN+rVV10": [0.0, 0.0, 0.3], "rev-vdW-DF2": [1.1, 2.0, 2.7], "optB88-vdW": [0.1, 0.7, 1.5], "spread": [1.1, 2.0, 2.4]}}, "at_400_C": {"the inhibitor": "By r²SCAN+rVV10, on TiN(100) the inhibitor stays but may not fill its layer, and on Al₂O₃ it reacts too slowly to stay. On TiN(100) the layer's form lasts only if the H that it loses is carried off. On TiN(100) the full layer's free energy is about 0.2 eV a cell above that of 4 of its 5 molecules, with its by-product at 0.1 Pa, so it may not fill. On TiN(100) no rate is given for the layer's loss by heat or H₂.", "without the inhibitor": "By r²SCAN+rVV10, on TiN(100) the precursor binds by 5.4 eV and stays, and is assumed to be taken up at every collision, which is an upper limit, as any barrier on its way in is left out. On Al₂O₃ the precursor is taken up by reacting (MoF₆ → MoF₅* + F*, with one of the face's O pulled off it and onto the Mo in the product's settled form, so that the unit has no bond to the face), at very roughly 10^4 s⁻¹. On Al₂O₃ the top is approximate, so the rate is rough. On Al₂O₃ part of that reaction's way has no calculated top, so the rate may be too high. Its calculated uptake is within tenfold on the two by r²SCAN+rVV10 and optB88-vdW, but at least tenfold faster on TiN(100) by rev-vdW-DF2. It's over 1 s⁻¹ on both by all 3 methods."}}, "run_times": {"about": "Measured hours of all the calculations that this pair draws on, most of which other records share. A card is a GPU.", "programs": ["dft", "dft", "PET-MAD-S 1.6.0", "dft-python", "simple-dftd3 1.7"], "r²SCAN+rVV10": {"core_hours": 1558.68}, "rev-vdW-DF2": {"core_hours": 111.37}, "optB88-vdW": {"core_hours": 116.75}, "HSE06-D3(BJ)": {"core_hours": 6.12, "card_hours": 0.07}, "ωB97M-V": {"core_hours": 14.91, "card_hours": 0.1}, "searches, and other runs": {"core_hours": 429.76, "card_hours": 0.21}}}